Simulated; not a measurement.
{"formula": "Ca2FeSbO6", "space_group": "P2_1/c", "property": "band gap and magnetic moments under pressure", "method": {"name": "r²SCAN+U (U = 2.5 eV on Fe), from cells of slightly less and more volume with the shape and atoms relaxed, at 0 K", "program": "dft", "known_error": "In our tests of r²SCAN on nine mostly stiff crystals without moments, the gap's dE/d ln V was on average 1.0 eV from the measured one and its dE/dP 7 meV per GPa, though a soft crystal's error per GPa can be many times that, and those tests say nothing of a magnet's slopes."}, "notes": ["The slopes leave out spin–orbit coupling, which can change them.", "The remaining notes are on the crystal's structure and ground state.", "In our tests on oxides, the gap in r²SCAN with a U missed measured ones by 0.5 eV on average, and was about as often too wide as too narrow.", "r²SCAN+U can choose the wrong magnetic order, or give one to a crystal that really has none."], "caution": "Some of these results are doubtful; see the notes after them.", "values": {"gap_slope_with_pressure_meV_per_GPa": 5.0, "gap_slope_with_log_volume_eV": -0.85, "least_direct_gap_slope_with_log_volume_eV": -0.85, "log_moment_slope_with_log_volume": 0.01, "hydrostatic_bulk_modulus_GPa": 170}, "structure": {"cell": {"a": 5.429, "b": 5.559, "c": 9.442, "beta": 124.93}, "sites": [["Ca", "4e", 0.2373, 0.0496, 0.7494], ["Fe", "2a", 0, 0, 0], ["Sb", "2d", 0.5, 0, 0.5], ["O", "4e", 0.1593, 0.2024, 0.4534], ["O", "4e", 0.2522, 0.7082, 0.4518], ["O", "4e", 0.3433, 0.0284, 0.2525]], "relaxed_in": "r²SCAN+U (U = 2.5 eV on Fe)", "starting_structure": "a calculated one from the Materials Project"}, "ground_state": {"method": "r²SCAN+U", "program": "dft", "energy_above_hull_meV_per_atom": 0, "band_gap_eV": 2.55, "band_gap_with_spin_orbit_eV": 2.54, "magnetic_order": "antiferromagnetic"}, "notes_on_the_results": {"notes": ["With 2% less and more volume (steps of 0.02 in ln V), and the shape and atoms relaxed, in the same magnetic order, the pressure changes by +3.56 and −3.26 GPa, which is a bulk modulus of 170 GPa. Each 1% of volume changes a by 0.34%, b by 0.31% and c by 0.35%, and the angles too.", "The r²SCAN+U gap changes by +14 meV when squeezed and by −20 meV when stretched, so dE/d ln V is −0.85 eV and dE/dP is 5.0 meV per GPa.", "The gap stays direct, so the least direct gap has nearly the same slope.", "The integral of the spin density's size, which is 0.49 μB per atom, changes by −0.02% when squeezed and by +0.01% when stretched, so d ln m/d ln V is 0.01.", "A slope of under 1 eV in the volume is within the method's error, so even its sign is unsure."]}, "run_times": {"this_property": ["r²SCAN+U relaxation in a fixed cell, 9 runs (40 atoms, 96 k-points, spin-polarised): from 65 s (4 steps) to 97 s (3 steps) on 16 vCPUs (AMD EPYC), summing to 13 min.", "r²SCAN+U single point with band energies, 3 runs (40 atoms, 96 k-points, spin-polarised): from 65 s to 72 s (both of those: bands at 44 k-points) on 16 vCPUs (AMD EPYC), summing to 3.4 min.", "Together these used 4.2 vCPU-hours."]}}